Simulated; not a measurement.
{"material": "AlN with La on 16.7% of the cation sites, stress-free", "series": ["AlN with 8 X on cation sites, in a cell of 48 formula units, stress-free: the element X changes", "AlN with n La on cation sites, in a cell of 48 formula units, stress-free: the number n changes", "Wurtzites with 8 La on cation sites, in a cell of 48 formula units, stress-free: the host changes", "AlN with 8 La on cation sites, in a cell of 48 formula units, stress-free: the dopants' arrangement changes"], "method": "Plane-wave PAW DFT in our DFT code, with static nuclei, in a neutral periodic cell of 48 formula units, Al40La8N48. Structures were searched with the learned potential PET-MAD, which also proposed the steps, and relaxed on r²SCAN+rVV10's forces at the k-point (¼, ¼, ¼). Values in r²SCAN, PBEsol and LDA are each relaxed again in that functional, on its own lattice, and HSE06's are single points on the r²SCAN+rVV10 structures. Energies, gaps and charges are taken on four k-points that include Γ, after a search for lower electronic states, which also tries spin in the main method, and in the others if the gap is narrow. A gap is between the last filled and the first empty level there, a defect's included. The smooth cutoff is centred at 570 eV, or 510 eV in HSE06. The cell's size and c/a are free, and it keeps its hexagonal or cubic shape. The cations are in one fixed quasi-random arrangement. Coordinations are Hoppe's effective ones, with their weighted bond lengths. The layered structure is the wurtzite's own cell, relaxed with each column's mean buckling held at zero, so it needn't be a minimum. Rock salt and zinc blende have a quasi-random arrangement of their own. Two cells' levels are lined up by the mean electrostatic potential at their N atoms. There is no vibrational, surface or interface energy.", "known_errors": ["The checks against measurements give mean differences, for r²SCAN+rVV10 unless another method is named. Our marks were set beforehand. A value's is in brackets, and changes between compositions or stresses have to be within 50% of their size, with 80% going the right way.", "The lattice constant a, against AlScN and GaScN films: 0.8% off on 13 values (mark 1%); the changes are 31% off; 9 of 9 go the right way. This met our marks.", "The ratio c/a, against AlScN, AlBN, GaScN and ZnMgO films: 0.9% off on 20 values (mark 1.5%); the changes are 33% off; 12 of 12 go the right way. This met our marks.", "The HSE06 gap, against AlScN, AlBN, AlYN and ZnMgO films: 12% off on 13 values (mark 10%); the changes are 39% off; 7 of 8 go the right way. This missed our marks.", "The dopant's share past which rock salt is lower than wurtzite, against where it first appears in films: 33% off on 4 values (mark 25%). This missed our marks. It's 49% against 35 to 40% in AlScN, 37% against 58% in ZnMgO, and 19% against 30% in AlCrN.", "Other dopants weren't checked, nor the effects of vacancies or strain.", "VASP's r²SCAN+rVV10 differs by 1% on 7 energies (of 339 meV per formula unit on average).", "In undoped crystals, on 33 energies (of 350 meV per formula unit on average), the differences from the RPA are 3% for r²SCAN+rVV10, 5% for r²SCAN, 9% for PBEsol, 6% for LDA and 4% for HSE06.", "A doped cell's stress-free phases are searched twice, the second time harder. So a lower form may remain.", "Another quasi-random arrangement of the dopants changed 36 energies between phases by 5% on average, and 27 meV per formula unit at most."], "energy_over_the_wurtzite_phase_meV_per_formula_unit": {"layered hexagonal (held flat)": {"r²SCAN+rVV10": 331.6, "r²SCAN": 336.9, "PBEsol": 277.0, "LDA": 283.3, "HSE06": 324.2, "methods_agree_on_the_sign": "yes"}, "zinc blende": {"r²SCAN+rVV10": 55.9, "r²SCAN": 56.4, "PBEsol": 55.1, "LDA": 55.1, "HSE06": 62.4, "methods_agree_on_the_sign": "yes"}}, "lowest_of_these": {"r²SCAN+rVV10": "wurtzite", "r²SCAN": "wurtzite", "PBEsol": "wurtzite", "LDA": "wurtzite", "HSE06": "wurtzite"}, "changes": {"from": "AlN, stress-free", "the layered hexagonal (held flat) phase's energy over the wurtzite phase's, in meV per formula unit": {"r²SCAN+rVV10": 114.2, "r²SCAN": 109.5, "PBEsol": 92.3, "LDA": 102.1, "HSE06": 108.3, "methods_agree_on_the_sign": "yes"}, "the zinc blende phase's energy over the wurtzite phase's, in meV per formula unit": {"r²SCAN+rVV10": 8.0, "r²SCAN": 8.1, "PBEsol": 10.6, "LDA": 10.0, "HSE06": 10.1, "methods_agree_on_the_sign": "yes"}, "the wurtzite phase's gap, in eV": {"r²SCAN+rVV10": -2.07, "r²SCAN": -2.06, "PBEsol": -1.85, "LDA": -2.06, "HSE06": -2.01, "methods_agree_on_the_sign": "yes"}, "the wurtzite phase's last filled and first empty levels, in eV": {"HSE06": [0.74, -1.27]}}, "phases": {"wurtzite": {"search": "PET-MAD relaxed 51 starts, of which 51 kept this phase, and r²SCAN+rVV10 refined 2.", "r²SCAN+rVV10": {"a_A": 3.245, "c_A": 5.192, "c_over_a": 1.6, "mean_u": 0.3824, "least_and_most_buckling_of_a_column_A": [0.11, 0.79], "volume_per_cation_site_A3": 23.68, "by_element": {"Al": {"coordination": 3.9, "bond_A": 1.915, "bader_charge_e": 2.48}, "La": {"coordination": 4.1, "bond_A": 2.339, "bader_charge_e": 1.81}, "N": {"coordination": 3.5, "bond_A": 1.924, "bader_charge_e": -2.37}}}, "r²SCAN": {"a_A": 3.251, "c_A": 5.2}, "PBEsol": {"a_A": 3.251, "c_A": 5.186}, "LDA": {"a_A": 3.224, "c_A": 5.147}, "gap_eV": {"r²SCAN+rVV10": 2.82, "r²SCAN": 2.84, "PBEsol": 2.26, "LDA": 2.36, "HSE06": 3.62}}, "layered hexagonal (held flat)": {"r²SCAN+rVV10": {"a_A": 3.445, "c_A": 4.497, "c_over_a": 1.305, "mean_u": 0.5, "least_and_most_buckling_of_a_column_A": [0.0, 0.0], "volume_per_cation_site_A3": 23.11, "by_element": {"Al": {"coordination": 4.0, "bond_A": 1.944, "bader_charge_e": 2.49}, "La": {"coordination": 4.7, "bond_A": 2.349, "bader_charge_e": 1.79}, "N": {"coordination": 3.6, "bond_A": 1.95, "bader_charge_e": -2.38}}}, "r²SCAN": {"a_A": 3.448, "c_A": 4.518}, "PBEsol": {"a_A": 3.463, "c_A": 4.44}, "LDA": {"a_A": 3.437, "c_A": 4.4}, "gap_eV": {"r²SCAN+rVV10": 2.18, "r²SCAN": 2.22, "PBEsol": 1.87, "LDA": 1.85, "HSE06": 2.86}, "last_filled_and_first_empty_levels'_shifts_from_the_wurtzite_phase_eV": {"HSE06": [0.57, -0.19]}}, "rock salt": {"search": "PET-MAD relaxed 27 starts, of which 0 kept this phase, and r²SCAN+rVV10 refined 2.", "not_found": "In r²SCAN+rVV10 it distorted past our own limit of 0.40 Å rms. It ended 0.50 Å rms from that lattice's sites. That end lies at +431.4 meV per formula unit from the wurtzite phase."}, "zinc blende": {"search": "PET-MAD relaxed 51 starts, of which 51 kept this phase, and r²SCAN+rVV10 refined 2.", "r²SCAN+rVV10": {"a_A": 4.556, "volume_per_cation_site_A3": 23.64, "by_element": {"Al": {"coordination": 3.9, "bond_A": 1.914, "bader_charge_e": 2.48}, "La": {"coordination": 4.0, "bond_A": 2.337, "bader_charge_e": 1.78}, "N": {"coordination": 3.5, "bond_A": 1.922, "bader_charge_e": -2.36}}}, "r²SCAN": {"a_A": 4.563}, "PBEsol": {"a_A": 4.56}, "LDA": {"a_A": 4.524}, "gap_eV": {"r²SCAN+rVV10": 2.74, "r²SCAN": 2.77, "PBEsol": 2.21, "LDA": 2.29, "HSE06": 3.54}, "last_filled_and_first_empty_levels'_shifts_from_the_wurtzite_phase_eV": {"HSE06": [-0.08, -0.16]}}}, "r²SCAN+rVV10_structure_of_the_wurtzite_phase": {"cell_A": [[9.736, 0.0, 0.0], [0.0, 11.242, 0.0], [0.0, 0.0, 10.384]], "fractional_positions": {"Al": "0.0041 0.9993 0.9968; 0.1595 0.2465 0.9950; 0.9940 0.1591 0.2409; 0.1611 0.4055 0.2400; 0.9895 0.0003 0.4984; 0.1495 0.2532 0.4908; 0.9950 0.1656 0.7470; 0.1590 0.4061 0.7536; 0.0119 0.5052 0.9924; 0.1587 0.7544 0.0068; 0.0073 0.6777 0.2454; 0.1552 0.9274 0.2439; 0.9933 0.5004 0.5111; 0.1459 0.7633 0.5033; 0.9924 0.6699 0.7503; 0.1491 0.9227 0.7573; 0.3266 0.9978 0.9970; 0.4984 0.2518 0.0075; 0.3265 0.1777 0.2406; 0.5105 0.3956 0.2422; 0.5075 0.2435 0.4868; 0.3251 0.1546 0.7533; 0.3285 0.4874 0.0181; 0.4963 0.7531 0.9970; 0.5046 0.9300 0.2564; 0.5134 0.7580 0.5209; 0.5011 0.9203 0.7536; 0.8306 0.2535 0.9858; 0.6727 0.1574 0.2580; 0.6775 0.9948 0.4979; 0.8324 0.2482 0.5111; 0.6659 0.1587 0.7371; 0.8429 0.4206 0.7508; 0.6662 0.5016 0.9998; 0.8502 0.7510 0.9921; 0.8468 0.9196 0.2582; 0.6797 0.5002 0.5190; 0.8350 0.7476 0.5133; 0.6788 0.6746 0.7550; 0.8427 0.9142 0.7436", "La": "0.3295 0.0071 0.4952; 0.5098 0.3908 0.7548; 0.3312 0.6723 0.2460; 0.3300 0.4912 0.4749; 0.3200 0.6767 0.7521; 0.6727 0.0032 0.0012; 0.8495 0.4094 0.2548; 0.6716 0.6806 0.2526", "N": "0.9970 0.0040 0.1823; 0.1516 0.2449 0.1793; 0.9900 0.1631 0.4338; 0.1174 0.4049 0.4193; 0.9961 0.0077 0.6840; 0.1601 0.2428 0.6851; 0.9964 0.1640 0.9323; 0.1664 0.4094 0.9398; 0.0387 0.5239 0.1720; 0.1474 0.7737 0.1835; 0.9940 0.6621 0.4371; 0.1312 0.9130 0.4233; 0.0066 0.5027 0.6971; 0.1236 0.7730 0.6821; 0.0084 0.6656 0.9326; 0.1640 0.9169 0.9438; 0.3298 0.0087 0.1995; 0.5082 0.2316 0.1892; 0.3260 0.2116 0.4191; 0.5446 0.4020 0.4340; 0.3218 0.9901 0.7181; 0.4896 0.1993 0.6622; 0.3318 0.1682 0.9422; 0.4950 0.4172 0.9723; 0.3361 0.4581 0.2028; 0.4997 0.7908 0.1679; 0.3300 0.7076 0.4881; 0.5287 0.9054 0.4364; 0.3117 0.4795 0.6914; 0.5296 0.7652 0.6988; 0.3281 0.6578 0.9897; 0.4736 0.9068 0.9303; 0.6769 0.9963 0.2248; 0.8267 0.2184 0.1678; 0.6754 0.1615 0.4431; 0.8350 0.4138 0.4810; 0.6746 0.9957 0.6952; 0.8309 0.2500 0.6946; 0.6564 0.2009 0.9147; 0.8409 0.4217 0.9448; 0.6506 0.4894 0.1769; 0.8639 0.7688 0.1743; 0.6686 0.6625 0.4768; 0.8360 0.9086 0.4462; 0.6918 0.5145 0.7019; 0.8366 0.7519 0.6947; 0.6712 0.6713 0.9477; 0.8646 0.9053 0.9231"}}, "run_times": ["one phase's search with PET-MAD, and its r²SCAN+rVV10 relaxations in our DFT code, 5 runs (96 atoms): 182 to 719 s each on 4 vCPUs (AMD EPYC).", "one phase's search with PET-MAD, and its r²SCAN+rVV10 relaxations in our DFT code (96 atoms): 133 s on 8 vCPUs (AMD EPYC).", "one route's r²SCAN+rVV10 relaxations and elastic bands in our DFT code, with starts and steps from PET-MAD (96 atoms): 1,178 s on 4 vCPUs (AMD EPYC).", "r²SCAN+rVV10 single points in our DFT code, with a search for lower electronic states and Bader charges (96 atoms): 351 s on 8 vCPUs (AMD EPYC).", "the phases, bands and saddle relaxed again in r²SCAN, in our DFT code, with steps from PET-MAD (96 atoms): 804 s on 4 vCPUs (AMD EPYC).", "r²SCAN single points in our DFT code, with a search for lower electronic states (96 atoms): 68 s on 8 vCPUs (AMD EPYC).", "the phases, bands and saddle relaxed again in PBEsol, in our DFT code, with steps from PET-MAD (96 atoms): 839 s on 4 vCPUs (AMD EPYC).", "PBEsol single points in our DFT code, with a search for lower electronic states (96 atoms): 54 s on 8 vCPUs (AMD EPYC).", "the phases, bands and saddle relaxed again in LDA, in our DFT code, with steps from PET-MAD (96 atoms): 661 s on 4 vCPUs (AMD EPYC).", "LDA single points in our DFT code, with a search for lower electronic states (96 atoms): 42 s on 8 vCPUs (AMD EPYC).", "HSE06 single points in our DFT code, with a search for lower electronic states (96 atoms): 33 s on one H200."]}